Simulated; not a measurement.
{"material": "amorphous Ti₅₅Bi₄₅ oxide", "nominal_atomic_percent": {"Bi": 16.22, "O": 63.96, "Ti": 19.82}, "how_its_cells_were_made": "The learned potential PET-MAD-S 1.6 cooled 6 melts of about 99 atoms (starting temperature 3400 to 3800 K) at 75 to 83 K/ps, with its pressure corrected to DFT's, to 45% of their starting temperature, and then to 300 K in a few ps. VASP, in r²SCAN+rVV10 without spin, then relaxed each glass's atoms and volume at 0 K. Springs kept the hot anions from pairing. So fast a quench leaves more disorder than a real glass has, and the composition may really crystallise or unmix.", "cell": "Number 1 of 6. One cell's values scatter about the glass's.", "atoms_in_the_cell": {"Bi": 16, "O": 64, "Ti": 20}, "structure": {"method": "A learned potential's quench, last relaxed in r²SCAN+rVV10 by our DFT code.", "cubic_cell_side_angstrom": 10.988, "positions_angstrom": {"Bi": [[8.37, 4.78, 2.31], [10.59, 1.09, 8.9], [0.52, 2.97, 0.94], [8.71, 8.94, 10.68], [5.79, 6.65, 0.46], [0.73, 10.66, 1.73], [0.84, 6.96, 1.32], [3.02, 7.17, 8.82], [0.15, 5.68, 4.81], [4.04, 1.46, 2.73], [8.97, 8.27, 3.15], [10.53, 8.16, 7.96], [8.81, 1.04, 3.08], [1.21, 2.36, 4.71], [2.99, 9.14, 4.3], [7.35, 10.37, 6.13]], "O": [[1.74, 8.73, 8.16], [0.59, 5.58, 7.88], [7.69, 2.7, 4.39], [10.46, 3.73, 4.15], [7.55, 2.8, 0.93], [0.94, 8.88, 4.94], [4.79, 1.78, 4.78], [6.51, 3.34, 9.25], [10.82, 2.83, 6.74], [5.01, 3.5, 6.63], [7.46, 5.36, 0.4], [2.5, 2.38, 6.78], [10.25, 10.25, 3.41], [1.86, 0.73, 9.09], [2.68, 2.74, 10.95], [2.68, 3.21, 3.25], [9.7, 1.11, 5.08], [3.03, 4.37, 8.59], [1.42, 5.36, 10.69], [4.62, 8.25, 8.04], [9.99, 6.23, 2.41], [5.21, 4.27, 3.67], [7.12, 6.38, 3.19], [10.24, 9.82, 9.29], [7.6, 10.07, 3.55], [8.93, 4.75, 8.85], [4.7, 5.24, 10.07], [0.51, 3.39, 9.16], [10.16, 8.74, 1.29], [2.45, 0.13, 3.57], [1.65, 4.47, 5.66], [6.27, 0.79, 2.14], [6.41, 7.75, 9.74], [9.27, 4.94, 5.98], [6.91, 9.31, 7.91], [0.15, 1.61, 2.63], [3.98, 10.47, 9.14], [4.09, 6.53, 3.99], [9.36, 9.3, 5.96], [3.61, 5.1, 1.38], [4.76, 9.48, 2.64], [2.96, 10.91, 0.68], [10.4, 7.0, 9.85], [1.59, 5.76, 3.06], [4.29, 2.13, 8.63], [5.45, 9.62, 0.27], [0.7, 10.86, 6.82], [3.49, 10.87, 6.47], [6.14, 7.65, 5.72], [6.75, 5.02, 5.55], [3.26, 7.96, 10.79], [8.55, 2.02, 9.72], [7.99, 10.74, 0.79], [10.89, 1.16, 0.1], [8.2, 6.96, 7.5], [2.3, 8.64, 2.26], [7.45, 8.29, 1.58], [9.79, 4.22, 0.2], [4.99, 1.66, 0.17], [6.03, 5.61, 7.86], [6.0, 1.0, 7.03], [8.53, 0.57, 7.49], [7.9, 3.1, 7.01], [6.58, 0.3, 9.55]], "Ti": [[6.49, 9.9, 2.04], [3.33, 5.01, 3.14], [10.71, 5.18, 9.46], [6.05, 3.35, 4.98], [3.05, 4.48, 10.65], [5.0, 4.08, 8.42], [6.78, 1.24, 0.33], [8.12, 3.74, 10.32], [9.3, 2.95, 5.76], [2.27, 10.51, 7.79], [1.45, 3.81, 7.55], [5.61, 9.63, 9.34], [7.28, 1.63, 8.24], [3.67, 9.3, 1.01], [10.73, 10.24, 5.31], [3.6, 1.19, 10.04], [4.2, 1.64, 6.64], [7.97, 5.13, 7.21], [5.88, 6.28, 4.5], [6.37, 7.46, 7.6]]}}, "density": {"method": "The volume that VASP's r²SCAN+rVV10 gave after the learned potential's quench.", "known_error": "It was 4% from the measured density (root mean square) in 45 oxide glasses and dense films.", "g_per_cm3": 6.66}, "thermal_conductivity": {"method": "Calculated by the harmonic theory of Allen and Feldman, in r²SCAN+rVV10 without spin, by our plane-wave PAW DFT code. That relaxed the cell's atoms again at its volume, to 0.003 eV/Å, and found its force constants by perturbation theory, at 500 eV and Γ. They were interpolated to 4×4×4 wavevectors, with the long-ranged forces of the Born charges. A mode's diffusivity sums its couplings to the others by the heat flux, and we gave that sum's delta function a Gaussian's standard deviation of 1.1 meV, which is four spacings of the lower half of the modes. The modes have Bose–Einstein statistics, and the structure is frozen at every temperature. Anharmonicity, the long free paths of sound waves, any electrons' heat and a film's interfaces are left out.", "known_error": "It usually reads low, and it failed its check on films. For about 55 bulk oxide glasses at room temperature, it gave a median 0.8 of the measured value, and 0.65 to 1.1 for eight in ten. About a quarter of those were measured as diffusivities, which we multiplied by our own heat capacities. For 19 oxide and nitride films the median was 0.8 too, but that range was 0.5 to 1.6, and it predicted the changes between one laboratory's films no better than assuming none. In–Zn and In–Ga–Zn oxides read 0.45 to 0.75, and no oxide of Hf or Zr could be checked. Other temperatures are nearly unchecked, and the cold values can be much lower still, as Si₃N₄'s was at 100 K.", "at_300_k_w_per_m_k": 0.825, "along_x_y_and_z_at_300_k_w_per_m_k": [0.923, 0.786, 0.766], "by_temperature_w_per_m_k": {"100 K": 0.365, "150 K": 0.538, "200 K": 0.668, "250 K": 0.76, "300 K": 0.825, "400 K": 0.905, "500 K": 0.949, "600 K": 0.976}}, "dielectric_response": {"method": "Perturbation theory in r²SCAN+rVV10 by our DFT code, on a shifted 2×2×2 mesh, with the ions' part from the harmonic modes at Γ. One soft mode can dominate that part in a cell.", "known_error": "These weren't themselves checked against measurements. In 356 oxide cells both constants were a median 2% above those of a method in VASP, whose static constant erred by about 25% against measured oxides. That one was 1.6 to 1.8 times too high for five of nine films with much La or Zr, and only 0.4 to 0.6 of the four highest measured constants, those of Nb₂O₅, SrTa₂O₆, LaLuO₃ and a bismuth borate.", "electronic_dielectric_constant": 5.81, "static_dielectric_constant": 38.4, "mean_born_charges_e": {"Bi": 4.52, "O": -2.8, "Ti": 5.34}}, "run_times": ["r²SCAN+rVV10 relaxation, perturbation theory with a field and Allen–Feldman sums in our DFT code (100 atoms): 743 s on 16 vCPUs (AMD EPYC)."]}